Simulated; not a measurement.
{"formula": "NdY3S6", "space_group": "P2_1/m", "property": "band gap", "method": {"name": "HSE06, without phonons or spin–orbit coupling", "program": "our DFT code", "known_error": "In our tests on six semiconductors with 4f electrons in the core, HSE06's gap was narrower than the measured one, mostly an edge of absorption, by 0.35 eV on average and by up to 0.6."}, "notes": ["Real 4f levels can lie within the gap, and absorb light below it.", "The remaining notes are on the crystal's structure and ground state.", "Nd is calculated as trivalent, with its 4f electrons held in the core, so their moment and levels are left out. Its PAW file is pslibrary's, regenerated with an added f projector that was set by agreement with VASP."], "values": {"band_gap_eV": 1.86, "gap_type": "direct", "valence_top_at": "Γ", "conduction_bottom_at": "Γ", "least_direct_gap_eV": 1.86}, "structure": {"cell": {"a": 11.082, "b": 3.991, "c": 11.357, "beta": 108.71}, "sites": [["Nd", "2e", 0.0484, 0.25, 0.194], ["Y", "2e", 0.1615, 0.25, 0.5862], ["Y", "2e", 0.4394, 0.25, 0.3323], ["Y", "2e", 0.6809, 0.25, 0.0024], ["S", "2e", 0.1164, 0.25, 0.9628], ["S", "2e", 0.3957, 0.25, 0.5596], ["S", "2e", 0.4773, 0.25, 0.1116], ["S", "2e", 0.7371, 0.25, 0.7731], ["S", "2e", 0.8048, 0.25, 0.2513], ["S", "2e", 0.9181, 0.25, 0.5947]], "relaxed_in": "r²SCAN", "starting_structure": "a calculated one from the Materials Project"}, "ground_state": {"method": "r²SCAN", "program": "our DFT code", "energy_above_hull_meV_per_atom": 0, "band_gap_eV": 1.38, "magnetic_order_without_4f_moments": "none"}, "run_times": {"this_property": ["Our DFT code, HSE06 single point with band energies (20 atoms, 36 k-points, bands at 3 k-points): 20 min on 32 vCPUs (AMD EPYC)."]}}